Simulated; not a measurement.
{"formula": "KNaNpBr6", "space_group": "P-31c", "property": "effective masses", "method": {"name": "r²SCAN+rVV10 without spin–orbit coupling or phonons, as the bare bands' conductivity masses, averaged over each edge's carriers at 300 K", "program": "The DFT code and BoltzTraP2 26.3.1"}, "notes": ["A carrier's mass is the harmonic mean over directions.", "The distance to the next band is the least at one k-point, among the states within 0.1 eV of the edge.", "A density-of-states mass is that of one band with both spins which would hold as many carriers.", "Spin–orbit coupling splits a degenerate valence top, and can make the holes' density-of-states mass lighter.", "The moments are held in their order, which a real crystal may have lost at 300 K. Another order, even of nearly the same energy, can halve or double a heavy mass.", "In reality an actinide's 5f bands are much changed by spin–orbit coupling and by correlation, which are left out, so the figures for any edge that is made of them are only a rough guide.", "The remaining notes are on the crystal's structure and ground state.", "A partly filled 5f shell has several states in r²SCAN, and a calculation can end in one that is up to 0.1 eV per atom above the lowest, with another gap and another ranking of the magnetic orders.", "The ground state's moments on neptunium are the spins alone, without the orbital moments that spin–orbit coupling brings. The real moments on neptunium, and their order, may be quite different, or they may vanish.", "r²SCAN puts the filled 5f levels of neptunium too high and the empty ones too low, so the real gap may be much wider than r²SCAN's, as it was by 1.5 to 2 eV in our tests of three dioxides.", "With spin–orbit coupling a gap in r²SCAN+rVV10 is usually too narrow, so it needn't be nearer the real one than the gap without.", "r²SCAN+rVV10 can choose the wrong magnetic order, or give one to a crystal that really has none."], "caution": "Some of these results are doubtful; see the notes after them.", "structure": {"cell": {"a": 7.376, "c": 13.512}, "sites": [["K", "2b", 0, 0, 0], ["Na", "2c", "1/3", "2/3", 0.25], ["Np", "2d", "2/3", "1/3", 0.25], ["Br", "12i", 0.0167, 0.3731, 0.6312]], "relaxed_in": "r²SCAN+rVV10", "starting_structure": "a calculated one from the Alexandria database"}, "values": {"electron_mass_mₑ": 36, "electron_masses_by_direction_mₑ": {"in the ab plane": 41, "along c": 29}, "electron_density_of_states_mass_mₑ": 10, "effective_density_of_conduction_states_at_300_K_per_cm3": 8.5e+20, "conduction_bottom_at": "Γ", "distance_to_the_next_conduction_band_of_its_spin_eV": 0.0, "distance_to_the_conduction_bottom_of_the_other_spin_eV": 0.61, "hole_mass_mₑ": 11, "hole_masses_by_direction_mₑ": {"in the ab plane": 30, "along c": 4.7}, "hole_density_of_states_mass_mₑ": 8.3, "effective_density_of_valence_states_at_300_K_per_cm3": 5.9e+20, "valence_top_at": "Γ", "distance_to_the_next_valence_band_of_its_spin_eV": 0.0, "distance_to_the_valence_top_of_the_other_spin_eV": 0.63}, "ground_state": {"method": "r²SCAN+rVV10", "program": "dft", "energy_above_hull_meV_per_atom": 13, "magnetic_order": "ferromagnetic", "kind_of_order_is_decided_in_this_method": false}, "notes_on_the_results": {"notes": ["Two bands of one spin meet at the valence top, to within 5 meV.", "The gap of these bands, 1.66 eV, is well under HSE06's, 3.08, so their edges may be other states than the real ones, or have other shapes.", "A check of the slopes at some points suggests that the interpolation makes the electrons about 10% too heavy.", "A check of the slopes at some points suggests that the interpolation makes the holes about 10% too heavy.", "The remaining notes are on the crystal's structure and ground state.", "The magnetic order is undecided, since the lowest states are too close to rank with confidence. The spins lie 7.4 Å or more apart and hardly couple, so they would be paramagnetic at all but the lowest temperatures.", "The gap depends on the order: in r²SCAN+rVV10 and on the same k-points, another state, with opposed spins and no net moment, has a gap that is 0.10 eV wider."], "on_the_method": {"known_error": "We have no test on magnets or on bands as narrow as its electrons' and holes', whose masses depend strongly on the functional, and whose real carriers often hop as small polarons."}}, "run_times": {"this_property": ["r²SCAN+rVV10 single point with band energies, 5 runs (18 atoms, 75 k-points, spin-polarised): from 32 s (bands at 11 k-points) to 5.3 min (bands at 320 k-points) on 16 vCPUs, summing to 11 min.", "BoltzTraP2, band interpolation and Boltzmann transport (18 atoms, 14 bands, 90 irreducible k-points): 5 s on 4 vCPUs (Intel Xeon).", "Together these used 3.0 vCPU-hours."]}}